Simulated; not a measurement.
{"formula": "Pt2TaGa", "space_group": "P4/mmm", "property": "optical response and colour of a metal", "method": {"name": "r²SCAN", "program": "dft", "known_error": "In our tests on 21 metals, its reflectance near 633 nm missed the measured one by 4 percentage points in the median, but by 19 to 28 in copper, TiN and AuAl₂, and in an earlier test by 38 in VN."}, "notes": ["The spectrum is that of independent particles, without local fields or spin–orbit coupling. The free electrons' damping isn't calculated, but taken as 0.1 eV. The transitions between bands are smeared by 0.1 eV, and their lifetimes, which would smooth peaks and dips, are left out.", "A reflectance is a flat surface's at normal incidence, and the colour is that of its mirror reflection in daylight. They and ε are means over polarisations. The film is free-standing and has that mean ε, and the sunlight is AM1.5G. The sphere is far smaller than the wavelength, and a value for a range is a mean over photon energy.", "The lowest plasmon is taken as the first energy at which ε₁ rises through zero with an ε₂ under 2, or under 5 if that zero is sharp. The strongest peak of energy loss can lie far higher. Over 8 eV ε₁ often grazes zero, so the plasmon can be many eV wide, and another zero could have counted. Its energy hasn't been tested against measurement."], "values": {"unscreened_plasma_energy_of_free_electrons_eV": 5.94, "polarisation_of_plasmon_and_onset": "none, as they are those of the mean ε", "lowest_plasmon_eV": 14.94, "interband_onset_eV": null, "reflectance_percent": {"450 nm": 48, "550 nm": 50, "633 nm": 56, "650 nm": 57}, "permittivity_at_633_nm": {"ε1": -3.8, "ε2": 17}, "interband_ε2": {"0.5 eV": 48, "0.75 eV": 40, "1 eV": 36, "1.25 eV": 29, "1.5 eV": 22, "2 eV": 16, "3 eV": 13, "5 eV": 11}, "plasmonic_quality_−ε1/ε2_at_633_nm": 0.23, "colour_CIELAB": {"L*": 76, "a*": 3, "b*": 4, "C*": 5}, "sunlight_absorbed_by_an_opaque_piece_percent": 38, "daylight_through_a_10_nm_film_percent": 29, "width_of_hyperbolic_range_eV": 0.0, "absorption_of_a_small_sphere_in_water_um2_per_um3": {"400 to 700 nm": 17, "700 to 1350 nm": 5.1}, "mean_interband_ε2_from_800_to_2500_nm": 34}, "structure": {"cell": {"a": 2.87, "c": 7.503}, "sites": [["Pt", "2g", 0, 0, 0.2631], ["Ta", "1c", 0.5, 0.5, 0], ["Ga", "1d", 0.5, 0.5, 0.5]], "relaxed_in": "r²SCAN", "starting_structure": "a calculated one from the Alexandria database"}, "ground_state": {"method": "r²SCAN", "program": "dft", "energy_above_hull_meV_per_atom": 141, "magnetic_order": "none"}, "notes_on_the_results": {"notes": ["The mean ε₁ first rises through zero at 2.38 eV, but with an ε₂ of 14 that is too damped to count as a plasmon. The lowest zero that is sharp, or has little loss, is the plasmon at 14.94 eV.", "The mean ε₂ of the transitions between bands is already over 1 at 0.3 eV, the lowest energy that is looked at, so no onset is given. A clear window, in which it stays under 1 just above the plasmon, is looked for only where the plasmon lies under 5 eV.", "The absorption of a small sphere of it in water has no strong, clear peak between 0.5 and 5 eV, but rises to 39 μm² per μm³ by 5 eV. The sphere's plasmon needs ε₁ near −3.5 and a small ε₂.", "From 2.33 eV to 3.19 eV, ε₁ is negative for one polarisation and positive for another, and that is the widest of several such stretches. But to count as hyperbolic it has to be larger in size than ε₂ in both, and no such range is 0.05 eV wide. Within that stretch it comes nearest at 2.91 eV, where ε is 2.5 + 13i across c and −2.4 + 13i along c."]}, "run_times": {"this_property": ["r²SCAN single point with independent-particle optics (4 atoms, 968 k-points, 484-point k-mesh for the optics, 67 bands, k·p interpolation between the k-points): 62 s on 4 vCPUs (Intel Xeon)."]}}